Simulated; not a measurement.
{"series": "Ions by the loss of X from Al(NH2)X, in the gas", "what_changes": "the ligand X", "about": "These values are gathered from the members' own records, and the series may have further members that aren't given here. A pair of members is compared in the methods that have both. The methods disagree on it if two put it in opposite orders, each by more than any stated margin, and it's otherwise too close to tell if one is within that margin. Signs are counted likewise. A percentage is null where the mean size is within the margin. Agreement between methods doesn't show that they're right.", "quantities": [{"quantity": "the threshold at 0 K of dissociative attachment, with the electron on what is lost, in eV", "methods_and_checks": ["A threshold is the least energy that an electron has to bring for the parts at rest, with no barrier or resonance calculated, and a negative one means that the step gives out energy. Single points in PySCF, in a triple-zeta basis with diffuse functions (quadruple zeta for CCSD(T)), on ωB97X-D3(BJ) structures, with a shared spin–orbit shift and, unless the value is vertical, zero-point energy. A member may never have been made. Each ion has the lowest form that any start reached. Other isomers weren't searched for, and may lie lower. Thresholds of attachment aren't checked against measurements."], "members": [{"member": "e⁻ + AlH(NH2) → Al(NH2) + H⁻ (X = H)", "ωB97M-V": 0.84, "PBE0-D3(BJ)": 1.21, "r²SCAN-D4": 1.31, "B2GP-PLYP-D3(BJ)": 1.23, "CCSD(T)": 1.02}, {"member": "e⁻ + AlMe(NH2) → Al(NH2) + CH3⁻ (X = Me)", "ωB97M-V": 1.47, "PBE0-D3(BJ)": 1.83, "r²SCAN-D4": 1.91, "B2GP-PLYP-D3(BJ)": 1.69, "CCSD(T)": 1.56}, {"member": "e⁻ + AlF(NH2) → Al(NH2) + F⁻ (X = F)", "ωB97M-V": 1.39, "PBE0-D3(BJ)": 1.67, "r²SCAN-D4": 1.89, "B2GP-PLYP-D3(BJ)": 1.59, "CCSD(T)": 1.58}, {"member": "e⁻ + AlCl(NH2) → Al(NH2) + Cl⁻ (X = Cl)", "ωB97M-V": -0.42, "PBE0-D3(BJ)": -0.1, "r²SCAN-D4": 0.06, "B2GP-PLYP-D3(BJ)": -0.19, "CCSD(T)": -0.26}, {"member": "e⁻ + Al(NH2)2 → Al(NH2) + NH2⁻ (X = NH2, amido)", "ωB97M-V": 1.8, "PBE0-D3(BJ)": 2.13, "r²SCAN-D4": 2.25, "B2GP-PLYP-D3(BJ)": 2.02, "CCSD(T)": 1.9}], "agreement": {"margin": 0.05, "all methods": {"on_each_member's_sign": {"agree": 4, "disagree": 1}, "on_each_pair's_order": {"agree": 9, "disagree": 0, "too_close_to_tell": 1}}, "PBE0-D3(BJ) against ωB97M-V": {"on_each_member's_sign": {"agree": 5, "disagree": 0}, "on_each_pair's_order": {"agree": 10, "disagree": 0}, "mean_difference": 0.332, "mean_absolute_difference_as_percent_of_the_mean_size": 28.0, "mean_absolute_difference_in_changes_between_members_as_percent_of_their_mean_size": 4.3}, "r²SCAN-D4 against ωB97M-V": {"on_each_member's_sign": {"agree": 4, "disagree": 1}, "on_each_pair's_order": {"agree": 9, "disagree": 0, "too_close_to_tell": 1}, "mean_difference": 0.468, "mean_absolute_difference_as_percent_of_the_mean_size": 39.5, "mean_absolute_difference_in_changes_between_members_as_percent_of_their_mean_size": 3.0}, "B2GP-PLYP-D3(BJ) against ωB97M-V": {"on_each_member's_sign": {"agree": 5, "disagree": 0}, "on_each_pair's_order": {"agree": 10, "disagree": 0}, "mean_difference": 0.252, "mean_absolute_difference_as_percent_of_the_mean_size": 21.3, "mean_absolute_difference_in_changes_between_members_as_percent_of_their_mean_size": 7.7}, "CCSD(T) against ωB97M-V": {"on_each_member's_sign": {"agree": 5, "disagree": 0}, "on_each_pair's_order": {"agree": 9, "disagree": 0, "too_close_to_tell": 1}, "mean_difference": 0.144, "mean_absolute_difference_as_percent_of_the_mean_size": 12.2, "mean_absolute_difference_in_changes_between_members_as_percent_of_their_mean_size": 5.5}}}, {"quantity": "the threshold at 0 K of dissociative ionisation, in eV", "methods_and_checks": ["A threshold is the least energy that an electron has to bring for the parts at rest, with no barrier or resonance calculated, and a negative one means that the step gives out energy. Single points in PySCF, in a triple-zeta basis with diffuse functions (quadruple zeta for CCSD(T)), on ωB97X-D3(BJ) structures, with a shared spin–orbit shift and, unless the value is vertical, zero-point energy. A member may never have been made. Each ion has the lowest form that any start reached. Other isomers weren't searched for, and may lie lower. The check that follows covers only the members that are marked as within it. On 16 measured thresholds of dissociative ionisation (of halomethanes, three hydrides and three carbonyls), ωB97M-V is off by a mean of 0.25 eV (2.1%), which passes the limit of 3% that was set beforehand, as do its trends."], "members": [{"member": "e⁻ + AlH(NH2) → Al(NH2)⁺ + H + 2 e⁻ (X = H)", "ωB97M-V": 10.09, "PBE0-D3(BJ)": 10.14, "r²SCAN-D4": 10.19, "B2GP-PLYP-D3(BJ)": 10.08, "CCSD(T)": 10.22}, {"member": "e⁻ + AlMe(NH2) → Al(NH2)⁺ + CH3 + 2 e⁻ (X = Me)", "ωB97M-V": 10.01, "PBE0-D3(BJ)": 10.1, "r²SCAN-D4": 9.98, "B2GP-PLYP-D3(BJ)": 9.98, "CCSD(T)": 10.1}, {"member": "e⁻ + AlF(NH2) → Al(NH2)⁺ + F + 2 e⁻ (X = F)", "ωB97M-V": 13.22, "PBE0-D3(BJ)": 13.23, "r²SCAN-D4": 13.38, "B2GP-PLYP-D3(BJ)": 13.28, "CCSD(T)": 13.4}, {"member": "e⁻ + AlCl(NH2) → Al(NH2)⁺ + Cl + 2 e⁻ (X = Cl)", "ωB97M-V": 11.65, "PBE0-D3(BJ)": 11.76, "r²SCAN-D4": 11.83, "B2GP-PLYP-D3(BJ)": 11.66, "CCSD(T)": 11.74}, {"member": "e⁻ + Al(NH2)2 → Al(NH2)⁺ + NH2 + 2 e⁻ (X = NH2, amido)", "ωB97M-V": 10.95, "PBE0-D3(BJ)": 11.01, "r²SCAN-D4": 10.98, "B2GP-PLYP-D3(BJ)": 11.0, "CCSD(T)": 11.1}], "agreement": {"margin": 0.05, "all methods": {"on_each_member's_sign": {"agree": 5, "disagree": 0}, "on_each_pair's_order": {"agree": 9, "disagree": 0, "too_close_to_tell": 1}}, "PBE0-D3(BJ) against ωB97M-V": {"on_each_member's_sign": {"agree": 5, "disagree": 0}, "on_each_pair's_order": {"agree": 9, "disagree": 0, "too_close_to_tell": 1}, "mean_difference": 0.064, "mean_absolute_difference_as_percent_of_the_mean_size": 0.6, "mean_absolute_difference_in_changes_between_members_as_percent_of_their_mean_size": 3.0}, "r²SCAN-D4 against ωB97M-V": {"on_each_member's_sign": {"agree": 5, "disagree": 0}, "on_each_pair's_order": {"agree": 10, "disagree": 0}, "mean_difference": 0.088, "mean_absolute_difference_as_percent_of_the_mean_size": 0.9, "mean_absolute_difference_in_changes_between_members_as_percent_of_their_mean_size": 6.9}, "B2GP-PLYP-D3(BJ) against ωB97M-V": {"on_each_member's_sign": {"agree": 5, "disagree": 0}, "on_each_pair's_order": {"agree": 10, "disagree": 0}, "mean_difference": 0.016, "mean_absolute_difference_as_percent_of_the_mean_size": 0.3, "mean_absolute_difference_in_changes_between_members_as_percent_of_their_mean_size": 3.0}, "CCSD(T) against ωB97M-V": {"on_each_member's_sign": {"agree": 5, "disagree": 0}, "on_each_pair's_order": {"agree": 10, "disagree": 0}, "mean_difference": 0.128, "mean_absolute_difference_as_percent_of_the_mean_size": 1.1, "mean_absolute_difference_in_changes_between_members_as_percent_of_their_mean_size": 3.0}}}]}